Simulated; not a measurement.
{"formula": "NiMo6Se8", "space_group": "P1", "property": "relaxed structure and formation energy", "method": {"name": "r²SCAN", "program": "dft", "known_error": "On compounds other than oxides and halides in our tests, it missed measured formation enthalpies by 0.06 eV per atom and volumes by 1.6% on average. Its competing phases and elements may have used any of our builds. Put on one zero, their energies agreed within 0.13 meV per atom in nine of ten, but about one magnetic run in fifty ended in another state."}, "notes": ["A learned potential took the relaxation's first steps, and DFT finished it. No distortion of lower symmetry was looked for, except any that an order of spins or orbitals brings, so the crystal may be unstable against one.", "The hull is built from a list of measured and predicted phases of these elements, in the same method. Most of those were relaxed by a learned potential and then loosely by DFT, which in a few left the potential's cell as it was.", "In our tests the cohesive energies of 22 transition metals missed by 0.4 eV per atom on average, and a compound carries its elements' errors in proportion.", "A label such as Mo1 counts that element's sites, in the structure's order.", "The formation energy is relative to ferromagnetic fcc Ni, bcc Mo and trigonal Se.", "Our list of phases has no other structure of this formula, so none was compared.", "The relaxed crystal is itself among the listed phases, one from the Materials Project."], "caution": "Some of these results are doubtful; see the notes after them.", "structure": {"cell": {"a": 6.771, "b": 6.803, "c": 6.812, "alpha": 88.69, "beta": 89.92, "gamma": 86.05}, "sites": [["Ni", "1a", 0, 0, 0], ["Mo", "1a", 0.0657, 0.9471, 0.3631], ["Mo", "1a", 0.2461, 0.2513, 0.492], ["Mo", "1a", 0.2897, 0.9123, 0.6979], ["Mo", "1a", 0.376, 0.0767, 0.1605], ["Mo", "1a", 0.4204, 0.73, 0.3867], ["Mo", "1a", 0.5957, 0.0433, 0.5088], ["Se", "1a", 0.0544, 0.2899, 0.1598], ["Se", "1a", 0.1039, 0.6249, 0.5591], ["Se", "1a", 0.238, 0.7462, 0.0552], ["Se", "1a", 0.452, 0.2315, 0.8041], ["Se", "1a", 0.5623, 0.3625, 0.3029], ["Se", "1a", 0.6223, 0.7169, 0.698], ["Se", "1a", 0.7203, 0.8812, 0.1814], ["Se", "1a", 0.944, 0.1249, 0.6766]], "relaxed_in": "r²SCAN", "before_relaxation": {"source": "a calculated one from the Alexandria database", "space_group": "P1", "cell": {"a": 6.788, "b": 6.808, "c": 6.854, "alpha": 88.74, "beta": 89.72, "gamma": 86.5}, "sites": [["Ni", "1a", 0, 0, 0], ["Mo", "1a", 0.0635, 0.9465, 0.3662], ["Mo", "1a", 0.2474, 0.2555, 0.4935], ["Mo", "1a", 0.2889, 0.9118, 0.706], ["Mo", "1a", 0.3781, 0.076, 0.1596], ["Mo", "1a", 0.4191, 0.7274, 0.3891], ["Mo", "1a", 0.5995, 0.0436, 0.5102], ["Se", "1a", 0.0587, 0.2925, 0.1636], ["Se", "1a", 0.0997, 0.6261, 0.5656], ["Se", "1a", 0.2368, 0.7439, 0.059], ["Se", "1a", 0.4539, 0.2341, 0.8049], ["Se", "1a", 0.5662, 0.3627, 0.3034], ["Se", "1a", 0.6199, 0.7162, 0.7017], ["Se", "1a", 0.7196, 0.8807, 0.184], ["Se", "1a", 0.9448, 0.1257, 0.679]]}}, "values": {"formation_energy_eV_per_atom": -0.567, "energy_above_hull_meV_per_atom": 36, "cohesive_energy_eV_per_atom": 4.48, "band_gap_eV": 0.0, "states_at_fermi_level_per_eV_per_atom": 0.18, "unenhanced_sommerfeld_coefficient_mJ_per_K2_per_mol_of_atoms": 0.43, "density_g_per_cm3": 6.72, "volume_Å3_per_atom": 20.86, "magnetic_order": "none", "dimensions_of_bonding": 3, "is_polar": true, "nearest_neighbours_Å": {"Ni–Se": 2.3, "Mo–Se": 2.52, "Ni–Mo": 2.53}, "neighbours": {"Ni": "4 Se at 2.30 to 2.43 Å and 3 Mo (1 at 2.53, 1 at 2.86 and 1 at 2.88 Å) [NiSe₄ tetrahedron, angles 100 to 119°]", "Mo1": "1 Ni at 2.53 Å, 5 Se at 2.54 to 2.75 Å and 5 Mo (4 at 2.64 to 2.74 and 1 at 3.36 Å)", "Mo2 and Mo5": "5 Se at 2.52 to 2.71 Å and 4 Mo at 2.60 to 2.79 Å", "Mo3 and Mo4": "5 Se at 2.53 to 2.69 Å, 4 Mo at 2.60 to 2.80 Å and 1 Ni at 2.86 to 2.88 Å", "Mo6": "5 Se at 2.54 to 2.72 Å and 5 Mo (4 at 2.63 to 2.80 and 1 at 3.36 Å)", "Se1": "1 Ni at 2.33 Å and 3 Mo (1 at 2.53, 1 at 2.61 and 1 at 2.68 Å)", "Se2, Se4 and Se5": "4 Mo at 2.54 to 2.70 Å", "Se3, Se7 and Se8": "1 Ni at 2.30 to 2.43 Å and 4 Mo at 2.57 to 2.75 Å", "Se6": "3 Mo (1 at 2.52 and 2 at 2.54 Å)"}, "lowest_mixture_of_other_formulas": [{"formula": "MoSe2", "space_group": "R3m", "share_of_atoms": 0.8, "formation_energy_eV_per_atom": -0.749, "structure_is_from": "the Materials Project"}, {"formula": "Mo", "share_of_atoms": 0.111}, {"formula": "MoNi3", "space_group": "Pmmn", "share_of_atoms": 0.089, "formation_energy_eV_per_atom": -0.054, "structure_is_from": "the Materials Project"}], "energy_above_that_mixture_meV_per_atom": 36}, "notes_on_the_results": {"notes": ["The states at the Fermi level are averaged over about 0.1 eV. Its bands overlap so little that this average may be what gives it most of them, so they and the Sommerfeld coefficient are only rough.", "Through its 4 Se, Ni shares a face with 1 Mo, edges with 2 Mo, and corners with 8 Mo. Through its 5 Se, each Mo shares a face with 0 to 1 Ni, edges with 0 to 1 Ni and 5 Mo, and corners with 0 to 2 Ni and 4 Mo (Mo–Se–Mo 120 to 137°).", "No lower state came from starting with parallel or opposed spins.", "It has no gap, as the valence and conduction bands overlap, by at least 0.07 eV.", "Its bands, in r²SCAN, touch or overlap only slightly, and that functional can close a real gap."]}, "run_times": {"relaxation_and_ground_state": ["The learned potential PET-OMat, first guess at the structure, which DFT may not use (15 atoms): 14 s on 4 vCPUs (Intel Xeon).", "r²SCAN single point, 14 runs: from 17 s (15 atoms, 108 k-points, light settings) to 87 s (30 atoms, 60 k-points, spin-polarised, light settings) on 16 vCPUs (AMD EPYC), summing to 9.8 min.", "r²SCAN relaxation (15 atoms, 128 k-points, 8 steps): 59 s on 16 vCPUs (AMD EPYC).", "r²SCAN single point with band energies, 3 runs (15 atoms, 144 k-points): from 31 s (bands at 15 k-points) to 99 s (bands at 379 k-points) on 16 vCPUs (AMD EPYC), summing to 2.8 min.", "Together these used 3.6 vCPU-hours."]}}